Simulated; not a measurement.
{"film": "RuSi", "face": "CsCl-type RuSi(110)", "precursor": "Ru(Me-amd)2(CO)2", "co_reactants": ["SiH3N(CH3)2"], "abbreviations": {"HMe-amd": "N,N'-dimethylacetamidine, C4H10N2", "Me-amd": "N,N'-dimethylacetamidinate, C4H9N2"}, "about": "A calculated cycle of thermal atomic layer deposition (ALD), in growth on one face of the film itself, so it says nothing of nucleation on another material. Its values are calculated, and use a measurement only where they say so. The precursor and the process may never have been tried, and volatility wasn't calculated. * marks an adsorbed species, (g) a gas and (s) a solid. Formulas show which atoms are joined, and no multiple bonds.", "caveat": "In rev-vdW-DF2's tests of this slab with Cl, CO and an adatom, a finer k-mesh than the energies' moved an energy of adsorption by up to 0.03 eV (1.5%), a wider cell (where the site was the same) by 0.02 eV (1.1%), and more held layers by 0.04 eV (2.2%), where the percentages are of those energies' mean size. The film is taken to be this form of the crystal, though it may grow in another, or be amorphous.", "series": ["Thermal ALD on CsCl-type RuSi(110) with SiH3N(CH3)2, in which the metal's precursor changes", "Thermal ALD on CsCl-type RuSi(110) from Ru(Me-amd)2(CO)2, in which the co-reactant changes", "Thermal ALD from Ru(Me-amd)2(CO)2 and SiH3N(CH3)2, in which the film or its face changes"], "conditions": "Ru(Me-amd)2(CO)2 at 10 Pa for 2 s, then SiH3N(CH3)2 at 100 Pa for 10 s, each followed by 5 s in vacuum.", "method": {"slab": "The slab was cut from the crystal at rev-vdW-DF2's lattice (a = 2.931 Å), and is 6.3 Å thick, with its lowest 50% of atoms held and Ru and Si outermost. In rev-vdW-DF2 it had the lowest surface energy of 8 endings of 5 low-index faces that aren't polar, each in its smallest cell, at chemical potentials midway between those of the film's equilibria with its two neighbouring solids.", "dft": "Plane-wave PAW DFT in our DFT code. Each adsorbed fragment and each step was calculated alone on a slab about 11 to 14 Å wide. Learned potentials proposed poses and paths, and rev-vdW-DF2 gave the structures and the adsorbates' harmonic vibrations. r²SCAN+rVV10, optB88-vdW and RPBE are single points on those. optB88-vdW is close kin to rev-vdW-DF2, so their agreement shows little. RPBE has no dispersion, and can leave a molecule unbound on those structures, which acts as a false barrier to its landing, so its kinetics means little for bulky precursors.", "network": "The steps were listed by rule: the loss of each ligand, the scissions of small fragments, chosen transfers of H and of ligands, and the ways to volatile products. A step outside that list may be faster. A metal complex or silane that any of our cycles doses is taken only in the pose in which it lands, even where a step makes it on the face. Some have a form that is lower by 0.2 to about 2 eV, so such a step can be far too slow. A larger ligand breaks down only by the one or two routes that a rough search with the learned potential PET-MAD found easiest, and takes H in one order. That choice matters: for one Ru precursor, adding other cycles' carbon fragments cut the growth 7 to 600 times, and the precursor's own deposition thousands of times.", "rates": "Harmonic transition-state theory, on the adsorbates' own modes less a saddle's lowest, with those under 50 cm⁻¹ raised to that, and ideal gases with their full entropy. There's no tunnelling, and equivalent paths count once. Diffusion and a molecule's landing in its adsorbed state are assumed to have no barrier. An atom joins or leaves a solid, with no barrier, as a bare adatom. On a flat face a lone one usually lies well above the solid, so the last ligand may leave more easily at a real step or island. A metal atom can also do so with one of the face's O, as at a kink, and in a further run with one halogen. Either can give etching, which may or may not be real. Where DFT's layers of a compound film's own elements, or of Al or Zn, gather into islands, atoms also pass straight between those and the solids, which can speed etching as well as growth, though a step's values are a lone adatom's. Other atoms first have to leave theirs.", "simulation": "Our own mean-field rate equations, with 15 sites a nm² and nothing fitted to measurements, ran from the clean face for up to 100 cycles. Residues can go on building up for thousands, so even a growth that isn't marked as still changing may later fall, or stop. By-products never return, one with a metal, Si or B but no C or H leaves no faster than its vapour pressure in that functional allows (where it isn't also a reactant, and the calculated solids and 100 Pa of O2 can make it up; RPBE's is often many powers of ten above the others', and can give false etching), and the face keeps its structure. In a cycle, residues stay on top and block the face, and a solid that their chemical potentials favour is only noted. The precursor was also run by itself, on the steps that all its cycles on this face share, and once more with its metal's carbides, nitrides, oxides and phosphides free to grow and one atomic layer of the film within reach. Any carbon of its own can also become graphite, with no barrier, in a third such run, and in no other. In those three its own O, and its N except on a nitride, are crowded as its other fragments are. No other solid has a surface of its own, so the model can miss the growth of an oxide that ends a real window. The cycles ended sooner only where they repeated exactly, or were very slow to integrate. Any others are marked as still changing if their deposit varied by over 5% plus 0.005 atoms a nm² in the last 30, unless they swing. A swing's mean can depend on the time steps. The metal and each calculated compound of the film's two elements can grow, with no barrier to nucleation or to mixing, though a bare metal atom reaches a compound only through its pure solid, and one atomic layer of the earlier film can react in each cycle, or in the whole of a reactant's run by itself. Many windows rest on that depth. Si or B that nothing takes up stays adsorbed, so its dose limits itself by assumption. Bare foreign adatoms that are under 1e-20 a site name no solid, unless the face also holds islands of them, or bare carbon chains.", "crowding": "A fragment's binding weakens as in DFT's layers of it, or of one with the same two or more atoms other than H, and steeply beyond the densest, which a small cell can make too sharp for a large ligand. Any other, and NH3, is raised by the layer's spreading pressure times its van der Waals footprint, and if it's volatile by at most its binding. Any attraction in DFT's layers is left out, unless single atoms gather into islands. A gas with a calculated vapour pressure counts as volatile above 1e-4 Pa, a sharp switch that can itself start or stop the growth. Only this cycle's own layers lend their curves, so another cycle on this face may crowd the same fragment differently. A molecule that may lie on top of the layer takes almost no room, so one that evaporates slowly can pile up past a layer. A metal complex's saddle is raised as its reactants are, and any other by the mean of its two sides. There are no hydrogen bonds between unlike species, so NH3 and H2O are hindered too much. In 5678 of our rev-vdW-DF2 calculations of a fragment or a saddle in a layer of another, made after this rule was chosen, the mean rise was 0.52 eV, and 0.80 eV by this rule, whose mean error was 0.50 eV (77% of the rises' mean size). 40% of those layers were of O, CO, Cl or F, and 75% on pure metals. A full layer can jam, since a step's products need their whole size in it, which can give a false lack of growth. Growth can be very sensitive to those sizes: making one residue 7% smaller cut one cycle's a hundredfold, and giving fragments that differ only in H their own sizes, in place of one, moved some onsets by over 200 K, in several functionals alike. The model also assumes that H crowds only H, that bare metal atoms crowd only each other, that a co-reactant's own O, N, halogen, Si, B, Al or Zn species crowd only each other (but for O beside a halide or oxide precursor), and that all the rest crowd each other. In DFT's layers those groups do crowd each other. The assumption stands in for a real layer's defects and for reactions on top of it, so the groups' amounts can add up to more than a real face holds. One further run has a single group. Where a layer was calculated in two cells, and its lone fragment binds more strongly in the wider one than in the narrower, that gain is left out, as is any smaller repulsion."}, "checks_against_measurements": ["This model missed our pass mark against published processes (70% of each outcome right, and temperatures within 50 K, better than guessing their median and 75% in order). So did an earlier version, whose cases guided its changes. It ran at its own doses, on flat faces, and is fitted to no case, but wasn't built blind to any. Growth counted, self-limited or not, at any temperature that the paper tried, unless one foreign solid stayed favoured. The figures are rev-vdW-DF2's. Its new cases are too few for a pass. Of 6 processes that grew the metal, it grew it in 3, but all of those are just old cases with one more dose. In 6 that grew an oxide or a nitride, it grew no metal, but nothing else either. For 7 precursors, its temperatures of decomposition were a mean 219 K from the published ones (42% of the absolute temperature; +162 K with its sign), or 120 K (23%; +40 K) if their carbon can become graphite, against 85 K for guessing their median. Many of the published ones are only upper bounds, and one is disputed. On the old cases, which are no test of the changes, it grew the metal in 19 of the 24 that did (RPBE in 4, and rev-vdW-DF2 in 2 if every adsorbate crowds every other), and wrongly in 3 of the 11 that didn't. It was off by 78 K (16%; +58 K) in 18 lowest reported temperatures of growth, against 47 K for guessing, and by 267 K (50%; +255 K) in 8 of decomposition, or 126 K (24%; +37 K) with graphite, against 86 K. Temperatures outside 50 to 650 °C count as those ends, and without graphite 9 of the 15 precursors didn't decompose below 650 °C. Most of the processes that grew the metal burn the ligands of Ru, Rh or Ir, and none confirms the model's growth from a chloride, or of a silicide or an aluminide.", "Against the tabulated enthalpies of 26 whole reactions of 12 precursors (halides, carbonyls and RuO₄), for each molecule of precursor, the mean absolute error was 1.57 eV (47% of the mean size) in rev-vdW-DF2, 1.59 (47%) in r²SCAN+rVV10, 1.94 (57%) in optB88-vdW and 1.76 (52%) in RPBE. Every one was too far uphill in every method, so the methods' spread doesn't show this error. VASP repeated three of them in all but RPBE, and was a further 0.05 to 0.36 eV uphill (2% to 13% of the error). In rev-vdW-DF2, 93 differences between them of over 0.3 eV (5.1 on average) were 15% off, and 95% had the right sign. So rev-vdW-DF2 missed our pass mark (0.5 eV and 15%). For 3 that burn two precursors' ligands, the mean absolute error was 5.53 eV (8.9% of the mean size) in rev-vdW-DF2, 4.46 (7.1%) in r²SCAN+rVV10, 5.67 (9.1%) in optB88-vdW and 4.88 (7.8%) in RPBE. So rev-vdW-DF2 missed our pass mark (the same).", "Against 15 barriers of small molecules on Ru, Rh, Ir and NiAl, derived from measurements (three are those of functionals that match molecular beams, one of them RPBE), the mean absolute error was 0.41 eV (46% of the mean size) in rev-vdW-DF2, 0.50 (55%) in r²SCAN+rVV10, 0.35 (39%) in optB88-vdW and 0.16 (18%) in RPBE. On average rev-vdW-DF2 put the 7 from the gas 0.56 eV (77%) too low, the 5 splittings on the surface 0.29 eV (31%) too low and the 3 recombinations 0.28 eV (22%) too high. In rev-vdW-DF2, 29 differences between them of over 0.2 eV (0.87 on average) were 58% off, and 86% had the right sign. So rev-vdW-DF2 missed our pass mark (0.2 eV and 25%, with differences under 50% off and 85% right in sign). RPBE met it. Trends between faces are barely tested. No measured case had a halogen, a precursor or a large ligand, or was on Mo or a silicide.", "Against 9 binding energies of H, O and small molecules on Ru, Rh and Ir, derived from measurements, the mean absolute error was 0.33 eV (29% of the mean size) in rev-vdW-DF2, 0.49 (43%) in r²SCAN+rVV10, 0.33 (29%) in optB88-vdW and 0.29 (25%) in RPBE. In rev-vdW-DF2, all of them were too strong. RPBE's error is mostly that of NH₃ and two alkanes, which it binds too weakly or not at all. In rev-vdW-DF2, 7 differences between them of over 0.2 eV (0.61 on average) were 25% off, and 100% had the right sign. So rev-vdW-DF2 missed our pass mark (0.2 eV and 25%, with differences under 50% off and 85% right in sign). Trends between faces are barely tested. No measured case had a halogen, a precursor or a large ligand, or was on Mo or a compound."], "this_network": {"fragments": 89, "steps": {"with a saddle": 140, "with no saddle on their lowest proposed path": 3, "with an estimated top": 3}, "layers": 21}, "how_steps_are_given": "Each functional's list is the reaction energy and the barrier (electronic, in eV), and log10 of the rate constant per second at 200, 300 and 400 °C. All are for the bare face, and count from reactants that lie apart, so crowding changes them. A rate is the constant times each reactant's coverage, and a landing's is for one site at its dose's pressure. The bonds and the prefactor are rev-vdW-DF2's, and the prefactor goes with the electronic barrier at 300 °C. The lists of fastest steps rank only scissions, chosen transfers and desorption, and not additions or most other reverse steps, which may be faster.", "cycle": {"simulation": "rev-vdW-DF2's at 375 °C", "outcome": "growth, off the film's composition, with solid C favoured; the deposit rises steeply with a longer dose of Ru(Me-amd)2(CO)2, to several layers", "its last cycle's balance for each Ru atom, to two figures, without traces but with side reactions, which an endless supply of gas can make huge": "Ru(Me-amd)2(CO)2(g) + 1.5 SiH3N(CH3)2(g) → 0.5 Ru2Si3(s) + 1.6 CH3NCCH2(g) + 0.61 CH3NCH2(g) + 0.79 C2H2(g) + 3.2 HCN(g) + 2 CO(g) + 7.7 H2(g)", "route": "One closed route along that cycle's net flows, for one unit of Ru2Si3. Others run beside it, so its net reaction needn't be the balance.", "net": {"reaction": "2 Ru(Me-amd)2(CO)2(g) + 3 SiH3N(CH3)2(g) → Ru2Si3(s) + 4 CH3NCCH2(g) + 3 CH3NCH2(g) + 4 HCN(g) + 4 CO(g) + 12 H2(g)", "electronic energy, and free energy at 200, 300 and 400 °C with each gas at 1 bar, in eV": {"rev-vdW-DF2": [18.83, 1.42, -1.6, -4.65], "r²SCAN+rVV10": [20.78, 3.37, 0.34, -2.7], "optB88-vdW": [18.96, 1.54, -1.48, -4.52], "RPBE": [15.25, -2.16, -5.18, -8.23]}, "agreement": "The functionals disagree on the sign at 300 °C, where they differ by up to 5.52 eV, or 257% of its mean size.", "by_other_methods": {"about": "Enthalpy at 298 K, partly from measurement. The gases and the solid's free atoms are in each method, in Gaussians, with rev-vdW-DF2's vibrations. The atoms condense by their elements' measured enthalpies of sublimation (CRC Handbook, 2000), and a compound forms from its elements in rev-vdW-DF2. It has no spin–orbit coupling, whose lowering of a heavy atom would put deposition further downhill. No rate or simulation uses it. Against the tabulated enthalpies of 12 reductions of gaseous halides and oxides by H₂, the mean absolute error was 0.46 eV (20% of the mean size) in ωB97M-V, 0.55 (23%) in ωB97M(2) and 0.35 (15%) in CCSD(T). So ωB97M-V missed our pass mark (0.5 eV and 15%). On the 26 reactions by which the slabs' methods were checked, the mean absolute error was 0.72 eV (21% of the mean size) in ωB97M-V, 0.85 (25%) in ωB97M(2) and 0.32 (9.4%) in CCSD(T). On the 3 that burn ligands, the mean absolute error was 1.68 eV (2.7% of the mean size) in ωB97M-V, 1.68 (2.7%) in ωB97M(2) and 0.32 (2.1%) in CCSD(T) (on the 1 that gave a value). No scored case had Rh or Ir.", "enthalpy_at_25_°C_eV": {"CCSD(T)": 14.39, "ωB97M-V": 14.45, "ωB97M(2)": 15.75}}}, "doses": [{"dose": "Ru(Me-amd)2(CO)2", "sum": "2 Ru(Me-amd)2(CO)2(g) + 3 Si* → Ru2Si3(s) + 4 CH3NCCH2(g) + 4 HCN(g) + 4 CO(g) + 6 H2(g)", "steps": [{"step": "Ru(Me-amd)2(CO)2(g) → Ru(Me-amd)2(CO)2*", "times": "2", "rev-vdW-DF2": [-1.29, 0.0, 3.6, 3.6, 3.6], "r²SCAN+rVV10": [-1.52, 0.0, 3.6, 3.6, 3.6], "optB88-vdW": [-1.38, 0.0, 3.6, 3.6, 3.6], "RPBE": [1.22, 1.22, -19.2, -16.7, -15.0]}, {"step": "Ru(Me-amd)2(CO)2* → Ru(Me-amd)2(CO)* + CO*", "times": "2", "rev-vdW-DF2": [-2.53, 0.02, 12.3, 12.3, 12.4], "r²SCAN+rVV10": [-2.69, 0.01, 12.5, 12.5, 12.5], "optB88-vdW": [-2.39, 0.02, 12.3, 12.3, 12.4], "RPBE": [-1.85, 0.07, 11.8, 12.0, 12.0], "bonds_at_the_saddle": "Ru–C 2.35 Å", "log10_prefactor": 12.5}, {"step": "Ru(Me-amd)2(CO)* → Ru(Me-amd)(CO)* + Me-amd*", "times": "2", "rev-vdW-DF2": [-0.18, 0.62, 6.6, 7.8, 8.6], "r²SCAN+rVV10": [-0.27, 0.65, 6.2, 7.4, 8.3], "optB88-vdW": [-0.16, 0.55, 7.3, 8.3, 9.0], "RPBE": [-0.59, 0.52, 7.6, 8.6, 9.3], "bonds_at_the_saddle": "Ru–N 2.94 Å", "log10_prefactor": 13.2}, {"step": "Ru(Me-amd)(CO)* → Ru(CO)* + Me-amd*", "times": "2", "rev-vdW-DF2": [0.68, 0.83, 3.8, 5.3, 6.4], "r²SCAN+rVV10": [0.72, 0.93, 2.8, 4.5, 5.7], "optB88-vdW": [0.67, 0.79, 4.3, 5.7, 6.8], "RPBE": [0.41, 0.76, 4.6, 6.0, 7.0], "bonds_at_the_saddle": "Ru–N 3.05 Å", "log10_prefactor": 12.6}, {"step": "Me-amd* → CH3NC(CH3)NCH2* + H*", "times": "4", "rev-vdW-DF2": [0.39, 1.06, 3.1, 4.9, 6.1], "r²SCAN+rVV10": [0.54, 1.07, 3.0, 4.8, 6.1], "optB88-vdW": [0.35, 1.13, 2.4, 4.3, 5.6], "RPBE": [0.47, 1.17, 1.9, 3.9, 5.3], "bonds_at_the_saddle": "C–H 1.58 Å", "log10_prefactor": 14.2}, {"step": "CH3NC(CH3)NCH2* → CH3NC(CH3)NCH* + H*", "times": "4", "rev-vdW-DF2": [0.46, 0.76, 6.3, 7.5, 8.3], "r²SCAN+rVV10": [0.39, 0.68, 7.1, 8.2, 8.9], "optB88-vdW": [0.63, 0.94, 4.3, 5.9, 7.0], "RPBE": [0.71, 1.01, 3.6, 5.3, 6.5], "bonds_at_the_saddle": "C–H 1.61 Å", "log10_prefactor": 14.2}, {"step": "CH3NC(CH3)NCH* → CH3NC(CH3)N* + CH*", "times": "4", "rev-vdW-DF2": [0.14, 0.95, 3.2, 4.9, 6.1], "r²SCAN+rVV10": [0.04, 0.93, 3.5, 5.1, 6.3], "optB88-vdW": [0.11, 0.92, 3.5, 5.2, 6.4], "RPBE": [0.3, 1.06, 2.1, 4.0, 5.4], "bonds_at_the_saddle": "C–N 1.92 Å", "log10_prefactor": 13.3}, {"step": "CH3NC(CH3)N* → CH3CNCH3* + N*", "times": "4", "rev-vdW-DF2": [0.21, 0.54, 6.7, 7.6, 8.3], "r²SCAN+rVV10": [0.32, 0.67, 5.3, 6.5, 7.3], "optB88-vdW": [0.2, 0.45, 7.7, 8.5, 9.0], "RPBE": [0.23, 0.55, 6.6, 7.5, 8.2], "bonds_at_the_saddle": "C–N 1.94 Å", "log10_prefactor": 12.4}, {"step": "CH3CNCH3* → CH3NCCH2* + H*", "times": "4", "rev-vdW-DF2": [0.5, 0.92, 2.6, 4.0, 5.1], "r²SCAN+rVV10": [0.36, 0.85, 3.3, 4.6, 5.6], "optB88-vdW": [0.55, 1.0, 1.7, 3.3, 4.5], "RPBE": [0.92, 1.35, -2.0, 0.3, 1.9], "bonds_at_the_saddle": "C–H 1.65 Å", "log10_prefactor": 12.1}, {"step": "CH3NCCH2* → CH3NCCH2(g)", "times": "4", "rev-vdW-DF2": [1.86, 1.86, 0.3, 3.6, 5.9], "r²SCAN+rVV10": [2.09, 2.09, -2.1, 1.6, 4.2], "optB88-vdW": [1.8, 1.8, 0.9, 4.1, 6.3], "RPBE": [0.51, 0.51, 13.0, 13.1, 13.1], "log10_prefactor": 20.0}, {"step": "Ru(CO)* → Ru* + CO*", "times": "2", "rev-vdW-DF2": [0.25, 0.47, 7.4, 8.2, 8.8], "r²SCAN+rVV10": [0.13, 0.52, 6.9, 7.8, 8.5], "optB88-vdW": [0.26, 0.52, 6.9, 7.8, 8.5], "RPBE": [0.28, 0.7, 5.0, 6.3, 7.1], "bonds_at_the_saddle": "Ru–C 2.37 Å", "log10_prefactor": 12.4}, {"step": "CO* → CO(g)", "times": "4", "rev-vdW-DF2": [1.77, 1.77, -2.3, 0.8, 3.0], "r²SCAN+rVV10": [1.87, 1.87, -3.4, -0.1, 2.2], "optB88-vdW": [1.72, 1.72, -1.7, 1.3, 3.4], "RPBE": [1.4, 1.4, 1.7, 4.1, 5.7], "log10_prefactor": 16.4}, {"step": "CH* + N* → HCN*", "times": "4", "rev-vdW-DF2": [0.09, 1.3, -0.7, 1.7, 3.5], "r²SCAN+rVV10": [0.17, 1.36, -1.2, 1.3, 3.1], "optB88-vdW": [0.05, 1.31, -0.7, 1.7, 3.4], "RPBE": [-0.42, 1.2, 0.4, 2.6, 4.2], "bonds_at_the_saddle": "C–N 1.95 Å", "log10_prefactor": 13.2}, {"step": "HCN* → HCN(g)", "times": "4", "rev-vdW-DF2": [0.84, 0.84, 7.1, 8.5, 9.5], "r²SCAN+rVV10": [0.9, 0.9, 6.5, 8.0, 9.0], "optB88-vdW": [0.82, 0.82, 7.4, 8.7, 9.7], "RPBE": [0.35, 0.35, 12.4, 12.8, 13.1], "log10_prefactor": 15.9}, {"step": "2 H* → H2*", "times": "6", "rev-vdW-DF2": [0.1, 0.2, 10.9, 11.2, 11.5], "r²SCAN+rVV10": [0.07, 0.17, 11.2, 11.5, 11.7], "optB88-vdW": [0.12, 0.24, 10.4, 10.8, 11.2], "RPBE": [0.05, 0.16, 11.3, 11.6, 11.8], "bonds_at_the_saddle": "H–H 1.32 Å", "log10_prefactor": 12.9}, {"step": "H2* → H2(g)", "times": "6", "rev-vdW-DF2": [0.35, 0.35, 11.5, 12.1, 12.4], "r²SCAN+rVV10": [0.48, 0.48, 10.1, 10.9, 11.4], "optB88-vdW": [0.26, 0.26, 12.5, 12.8, 13.1], "RPBE": [0.13, 0.13, 13.0, 13.1, 13.1], "log10_prefactor": 15.1}, {"step": "Ru* → Ru(s)", "times": "2", "reaction_energy_eV": {"rev-vdW-DF2": -1.86, "r²SCAN+rVV10": -1.65, "optB88-vdW": -1.77, "RPBE": -1.63}}, {"step": "2/3 Ru(s) + Si* → 1/3 Ru2Si3(s)", "times": "3", "reaction_energy_eV": {"rev-vdW-DF2": -1.12, "r²SCAN+rVV10": -1.31, "optB88-vdW": -1.09, "RPBE": -1.26}}]}, {"dose": "SiH3N(CH3)2", "sum": "3 SiH3N(CH3)2(g) → 3 CH3NCH2(g) + 6 H2(g) + 3 Si*", "steps": [{"step": "SiH3N(CH3)2(g) → SiH3N(CH3)2*", "times": "3", "rev-vdW-DF2": [-2.11, 0.0, 5.0, 4.9, 4.9], "r²SCAN+rVV10": [-2.32, 0.0, 5.0, 4.9, 4.9], "optB88-vdW": [-1.94, 0.0, 5.0, 4.9, 4.9], "RPBE": [-0.89, 0.0, 5.0, 4.9, 4.9]}, {"step": "SiH3N(CH3)2* → SiH2N(CH3)2* + H*, with no saddle by assumption", "times": "3", "note": "Many starts of SiH3N(CH3)2* fell apart as they relaxed on the learned potential PET-MAD, so the simulation lets it split and rejoin with no saddle, beside any path that has one. DFT didn't test that.", "reaction_energy_eV": {"rev-vdW-DF2": -0.07, "r²SCAN+rVV10": -0.03, "optB88-vdW": -0.1, "RPBE": -0.06}}, {"step": "SiH2N(CH3)2* → SiHN(CH3)2* + H*", "times": "3", "rev-vdW-DF2": [0.17, 0.48, 9.1, 9.9, 10.5], "r²SCAN+rVV10": [0.23, 0.59, 8.0, 9.0, 9.7], "optB88-vdW": [0.16, 0.49, 9.0, 9.9, 10.5], "RPBE": [0.18, 0.51, 8.8, 9.7, 10.3], "bonds_at_the_saddle": "Si–H 3.47 Å", "log10_prefactor": 14.2}, {"step": "SiHN(CH3)2* → SiN(CH3)2* + H*", "times": "3", "rev-vdW-DF2": [0.06, 0.4, 11.3, 11.9, 12.4], "r²SCAN+rVV10": [-0.03, 0.36, 11.7, 12.3, 12.7], "optB88-vdW": [0.17, 0.53, 9.9, 10.8, 11.4], "RPBE": [-0.24, 0.12, 13.0, 13.1, 13.1], "bonds_at_the_saddle": "Si–H 3.39 Å", "log10_prefactor": 15.4}, {"step": "SiN(CH3)2* → N(CH3)2* + Si*", "times": "3", "rev-vdW-DF2": [1.07, 1.23, -0.7, 1.5, 3.1], "r²SCAN+rVV10": [1.25, 1.48, -3.3, -0.6, 1.3], "optB88-vdW": [1.01, 1.1, 0.7, 2.7, 4.1], "RPBE": [1.55, 1.55, -4.1, -1.2, 0.8], "bonds_at_the_saddle": "N–Si 2.65 Å", "log10_prefactor": 12.4}, {"step": "N(CH3)2* → CH3NCH2* + H*", "times": "3", "rev-vdW-DF2": [0.12, 0.7, 6.3, 7.4, 8.2], "r²SCAN+rVV10": [0.13, 0.69, 6.5, 7.6, 8.3], "optB88-vdW": [0.24, 0.87, 4.6, 6.0, 7.0], "RPBE": [0.3, 0.89, 4.4, 5.8, 6.9], "bonds_at_the_saddle": "C–H 1.55 Å", "log10_prefactor": 13.6}, {"step": "CH3NCH2* → CH3NCH2(g)", "times": "3", "rev-vdW-DF2": [1.27, 1.27, 5.5, 7.7, 9.2], "r²SCAN+rVV10": [1.37, 1.37, 4.4, 6.8, 8.4], "optB88-vdW": [1.24, 1.24, 5.9, 8.0, 9.4], "RPBE": [0.24, 0.24, 13.0, 13.1, 13.1], "log10_prefactor": 18.8}, {"step": "2 H* → H2*", "times": "6", "values": "as above"}, {"step": "H2* → H2(g)", "times": "6", "values": "as above"}]}]}, "competing_reactions": {"fastest_steps_of_each_reactant_and_ligand": {"Ru(Me-amd)2(CO)2*": [{"step": "Ru(Me-amd)2(CO)2* → Ru(Me-amd)2(CO)* + CO*", "values": "as above"}, {"step": "Ru(Me-amd)2(CO)2* → Ru(Me-amd)2(CO)2(g)", "rev-vdW-DF2": [1.29, 1.29, 9.1, 11.3, 12.9], "r²SCAN+rVV10": [1.52, 1.52, 6.7, 9.4, 11.2], "optB88-vdW": [1.38, 1.38, 8.1, 10.6, 12.2], "RPBE": [-1.22, 0.0, 13.0, 13.1, 13.1], "log10_prefactor": 22.7}, {"step": "Ru(Me-amd)2(CO)2* → Ru(Me-amd)(CO)2* + Me-amd*", "note": "Its top isn't a converged saddle, but is held where a learned potential's was.", "rev-vdW-DF2": [-2.64, 0.37, 8.1, 8.8, 9.3], "r²SCAN+rVV10": [-2.81, 0.31, 8.8, 9.3, 9.7], "optB88-vdW": [-2.46, 0.44, 7.4, 8.2, 8.8], "RPBE": [-2.26, 0.69, 4.7, 6.0, 6.9], "log10_prefactor": 12.0}], "SiH3N(CH3)2*": [{"step": "SiH3N(CH3)2* → SiH2N(CH3)2* + H*, with no saddle by assumption", "values": "as above"}, {"step": "SiH3N(CH3)2* → SiH2N(CH3)2* + H*", "rev-vdW-DF2": [-0.07, 0.13, 12.0, 12.2, 12.3], "r²SCAN+rVV10": [-0.03, 0.17, 11.6, 11.9, 12.1], "optB88-vdW": [-0.1, 0.11, 12.3, 12.4, 12.5], "RPBE": [-0.06, 0.16, 11.8, 12.0, 12.1], "bonds_at_the_saddle": "Si–H 2.74 Å", "log10_prefactor": 13.4}, {"step": "SiH3N(CH3)2* → N(CH3)2* + SiH3*", "rev-vdW-DF2": [0.64, 1.11, 2.0, 4.0, 5.4], "r²SCAN+rVV10": [0.72, 1.15, 1.6, 3.6, 5.1], "optB88-vdW": [0.55, 1.02, 2.9, 4.8, 6.0], "RPBE": [0.62, 1.11, 2.0, 4.0, 5.4], "bonds_at_the_saddle": "N–Si 3.60 Å", "log10_prefactor": 13.7}, {"step": "SiH3N(CH3)2* → SiH3N(CH3)2(g)", "rev-vdW-DF2": [2.11, 2.11, -3.1, 0.7, 3.4], "r²SCAN+rVV10": [2.32, 2.32, -5.4, -1.2, 1.8], "optB88-vdW": [1.94, 1.94, -1.3, 2.2, 4.6], "RPBE": [0.89, 0.89, 10.0, 11.5, 12.5], "log10_prefactor": 19.3}], "Me-amd*": [{"step": "Me-amd* → CH3NC(CH3)NCH2* + H*", "values": "as above"}, {"step": "Me-amd* → CH3CNCH3* + CH3N*", "rev-vdW-DF2": [-0.03, 1.31, -0.7, 1.6, 3.2], "r²SCAN+rVV10": [0.03, 1.29, -0.5, 1.8, 3.4], "optB88-vdW": [-0.03, 1.33, -0.9, 1.4, 3.1], "RPBE": [0.13, 1.72, -5.1, -2.0, 0.1], "bonds_at_the_saddle": "C–N 2.16 Å", "log10_prefactor": 13.1}], "CO*": [{"step": "CO* → CO(g)", "values": "as above"}, {"step": "CO* → C* + O*", "rev-vdW-DF2": [0.97, 2.82, -17.4, -12.3, -8.6], "r²SCAN+rVV10": [0.8, 2.87, -17.9, -12.6, -9.0], "optB88-vdW": [0.95, 2.78, -16.9, -11.9, -8.3], "RPBE": [1.68, 3.33, -22.9, -16.8, -12.5], "bonds_at_the_saddle": "C–O 1.84 Å", "log10_prefactor": 12.5}]}, "the_precursor_alone": {"about": "One dose and purge of the precursor on the clean face at 400 °C, in rev-vdW-DF2's simulation.", "gases_given_off_less_taken_up_per_nm2": {"H2(g)": 8.6, "CO(g)": 3.0, "HCN(g)": 1.9, "Ru(Me-amd)2(CO)2(g)": -1.5, "CH3NCCH2(g)": 1.4, "C2H2(g)": 0.39, "CH3CHNCH3(g)": 0.032}, "left_on_each_nm2": {"N*": 2.6, "C2*": 2.5}, "one_of_its_routes": "3 RuSi(s) + Ru(Me-amd)2(CO)2(g) → Ru4Si3(s) + 2 CH3NCCH2(g) + 2 CO(g) + 4 H2(g) + C2* + 2 N*", "steps": [{"step": "Ru(Me-amd)2(CO)2(g) → Ru(Me-amd)2(CO)2*", "values": "as above"}, {"step": "Ru(Me-amd)2(CO)2* → Ru(Me-amd)2(CO)* + CO*", "values": "as above"}, {"step": "Ru(Me-amd)2(CO)* → Ru(Me-amd)(CO)* + Me-amd*", "values": "as above"}, {"step": "Ru(Me-amd)(CO)* → Ru(CO)* + Me-amd*", "values": "as above"}, {"step": "Me-amd* → CH3NC(CH3)NCH2* + H*", "times": "2", "values": "as above"}, {"step": "CH3NC(CH3)NCH2* → CH3NC(CH3)NCH* + H*", "times": "2", "values": "as above"}, {"step": "CH3NC(CH3)NCH* → CH3NC(CH3)N* + CH*", "times": "2", "values": "as above"}, {"step": "CH3NC(CH3)N* → CH3CNCH3* + N*", "times": "2", "values": "as above"}, {"step": "CH3CNCH3* → CH3NCCH2* + H*", "times": "2", "values": "as above"}, {"step": "CH3NCCH2* → CH3NCCH2(g)", "times": "2", "values": "as above"}, {"step": "Ru(CO)* → Ru* + CO*", "values": "as above"}, {"step": "CO* → CO(g)", "times": "2", "values": "as above"}, {"step": "CH* → C* + H*", "times": "2", "rev-vdW-DF2": [0.42, 1.08, 3.0, 4.8, 6.1], "r²SCAN+rVV10": [0.34, 1.17, 2.0, 4.0, 5.4], "optB88-vdW": [0.44, 1.0, 3.9, 5.5, 6.7], "RPBE": [0.61, 1.19, 1.8, 3.8, 5.2], "bonds_at_the_saddle": "C–H 1.75 Å", "log10_prefactor": 14.3}, {"step": "2 C* → C2*", "note": "Its top isn't a converged saddle, but is held where a learned potential's was.", "rev-vdW-DF2": [-0.04, 0.5, 2.7, 4.3], "r²SCAN+rVV10": [0.17, 1.46, -2.1, 0.6, 2.5], "optB88-vdW": [-0.14, 1.2, 0.7, 2.9, 4.4], "RPBE": [-0.55, 1.02, 2.6, 4.4, 5.7], "log10_prefactor": 13.4}, {"step": "2 H* → H2*", "times": "4", "values": "as above"}, {"step": "H2* → H2(g)", "times": "4", "values": "as above"}, {"step": "Ru* → Ru(s)", "values": "as above"}, {"step": "4 RuSi(s) → Ru4Si3(s) + Si*", "times": "3/4", "reaction_energy_eV": {"rev-vdW-DF2": 1.35, "r²SCAN+rVV10": 1.62, "optB88-vdW": 1.16, "RPBE": 1.5}}, {"step": "4/3 Ru(s) + Si* → 1/3 Ru4Si3(s)", "times": "3/4", "reaction_energy_eV": {"rev-vdW-DF2": -1.29, "r²SCAN+rVV10": -1.57, "RPBE": -1.47}}]}, "by_thermodynamics": {"about": "Each reactant's most favourable overall reaction by itself or with the film, whatever its rate, among the calculated solids and this network's gases, by rev-vdW-DF2's free energy at 300 °C.", "Ru(Me-amd)2(CO)2": {"reaction": "4 RuSi(s) + Ru(Me-amd)2(CO)2(g) → Si3N4(s) + SiO2(s) + 5 Ru(s) + 11/2 C(s) + 9/2 CH4(g)", "electronic energy, and free energy at 200, 300 and 400 °C with each gas at 1 bar, in eV": {"rev-vdW-DF2": [-11.86, -13.18, -13.38, -13.58], "r²SCAN+rVV10": [-12.8, -14.13, -14.33, -14.52], "optB88-vdW": [-13.08, -14.4, -14.61, -14.8], "RPBE": [-9.38, -10.7, -10.91, -11.1]}, "agreement": "The functionals agree on the sign at 300 °C, where they differ by up to 3.70 eV, or 28% of its mean size."}, "SiH3N(CH3)2": {"reaction": "1/2 RuSi(s) + SiH3N(CH3)2(g) → 1/4 Ru2Si3(s) + 1/4 Si3N4(s) + 1/2 H2(g) + 2 CH4(g)", "electronic energy, and free energy at 200, 300 and 400 °C with each gas at 1 bar, in eV": {"rev-vdW-DF2": [-3.24, -3.9, -4.04, -4.17], "r²SCAN+rVV10": [-3.5, -4.17, -4.3, -4.44], "optB88-vdW": [-3.28, -3.95, -4.08, -4.22], "RPBE": [-3.0, -3.67, -3.81, -3.94]}, "agreement": "The functionals agree on the sign at 300 °C, where they differ by up to 0.49 eV, or 12% of its mean size."}}, "decomposition_in_the_gas": {"method": "Single points in Gaussian bases in our DFT code, on PBE0-D3(BJ) structures, for the single steps that a search with the learned potential OrbMol-v2 found likeliest. Saddles have transition-state theory's rates, and bonds that break without one a ceiling, from rejoining at every collision. The rates are for 10 Pa of the vapour in 100 Pa of N2, and are forward ones alone, so less is lost where the products rejoin. Surfaces, chains and routes of several steps aren't counted, and can be far faster. Against 5 measured rates of silanes' and aluminium alkyls' eliminations at high pressure, the rates were off by a mean factor of 18.1 in ωB97M-V, 19.8 in PBE0-D3(BJ) and 86.0 in r²SCAN-D4. As free-energy barriers, in ωB97M-V, 8 differences between them of over 0.2 eV (0.68 on average) were 29% off, and 100% had the right sign. So ωB97M-V missed our pass mark (tenfold, with differences under 50% off and 85% right in sign). No transition metal's rate was checked, nor the slowing at low pressure. These rates aren't in the simulation.", "Ru(Me-amd)2(CO)2": {"fastest_at_400_°C": "Ru(Me-amd)2(CO)2 → Ru(Me-amd)2(CO) + CO", "log10 of a ceiling on the calculated channels' forward rate per second at 200, 300 and 400 °C": {"ωB97M-V": [0.5, 3.6, 5.7], "PBE0-D3(BJ)": [-1.7, 1.6, 4.0], "r²SCAN-D4": [-1.7, 2.1, 3.8], "ωB97M(2)": [-1.5, 2.0, 4.4], "CCSD(T)": [-0.5, 2.7, 5.0]}}, "SiH3N(CH3)2": {"fastest_at_400_°C": "SiH3N(CH3)2 → SiHN(CH3)2 + H2", "log10 of the calculated channels' forward rate per second at 200, 300 and 400 °C": {"ωB97M-V": [-14.8, -9.8, -6.3], "PBE0-D3(BJ)": [-13.4, -8.7, -5.3], "r²SCAN-D4": [-12.9, -8.3, -4.9], "ωB97M(2)": [-15.8, -10.6, -7.0], "CCSD(T)": [-15.0, -10.0, -6.5]}}}}, "simulated_growth": {"about": "Simulated every 25 °C. Growth is the metal's atoms a nm² in the last cycle, and counts from 0.15. It's unlimited, as in chemical vapour deposition, if it's over 30 or if a dose of the precursor by itself still deposits over a quarter as much after 200 to 1,900 s of it, on the shared steps, which lack any traps or routes that this cycle's add. That deposit may then still be changing, by tenfold or more. What one reactant deposits otherwise is named at about that share, and etching is a net loss of the metal. Such rates assume an endless supply of gas. Self-limited growth needn't be saturated, since the cycle may clear the residues that stop a reactant by itself. A window is where growth is self-limited, the metal's share of the deposit is within 9 at.% of the film's, the precursor doesn't go on depositing with its residues, and no foreign solid is named. One is named only if it's favoured at the end of every dose (in unlimited growth, of the precursor's), among the elements and the incomplete set of compounds, nearly all binary, that were calculated. The face also has to hold over one atom a nm² of each of its foreign elements, even if only in whole ligands, so a solid may be favoured within a window too. Of several, the one that gains most for each of its atoms is named, though another may be more stable. Wherever growth passed those tests as self-limited, up to five cycles were also run with the precursor's dose 100 times as long, and likewise with that of any co-reactant with Al or Zn. The precursor's part of a deposit is its metal, and that co-reactant's is all the rest. Unless that part was then under 4.5 atoms a nm², or under 7.5 times the usual growth, whole runs followed with the dose 10 and 100 times as long, and one that swings gives its mean. A rise from one length to the next is steep if each usual dose's length adds over 0.15 atoms a nm², and over a quarter of the usual growth. Growth doesn't count as self-limited where that part passes 45 atoms a nm² (80 for the precursor on a metal, with a co-reactant of Si or B, or with one of Al or Zn where the precursor alone deposits under 0.15) with or after a steep rise, even if it then levels off. Where the hundredfold dose gave under 45, but over 13.5 and over 22.5 times the usual growth, a dose 1,000 times as long was run too, which counts only if its own rise is steep. All those runs start from the clean face, which a longer dose can poison sooner, so a rise can be missed. The amounts are given up to 400 °C, and not for the further runs. All four functionals put every checked deposition from a halide, a carbonyl or RuO4 too far uphill, by about half of its enthalpy's mean size, so a lack of growth, or etching, may be false even where they agree.", "doubt": "Any metal from the precursor by itself grows at this compound face's rates, though it would soon cover the face, so such growth may be false. At 350 to 375 °C in rev-vdW-DF2; 350 to 425 °C in r²SCAN+rVV10; 375 to 400 °C in optB88-vdW the deposit rises in step with the precursor's dose, though the precursor alone deposits almost nothing. That run has only the shared steps, and may crowd the precursor's own O, N or Si differently, so either result may be false. The precursor's carbon has no sink in the model's main runs, so any that stays shuts the face, and limits the growth by assumption. A lack of deposition by the precursor alone, or a window's upper end, is therefore no sign that it's stable. In the other limit, if its carbon can also become graphite with no barrier, which may be too easy, the precursor alone first goes on depositing at 425 °C in rev-vdW-DF2. Only bare C atoms and chains become graphite, so any other fragments can jam the face, and delay that by over 100 K.", "rev-vdW-DF2": {"outcomes": {"50 to 225 °C": "no growth of RuSi, with solid Si3N4 favoured", "250 to 325 °C": "no growth of RuSi, with solid C favoured", "350 to 425 °C": "growth, off the film's composition, with solid C favoured; the deposit rises steeply with a longer dose of Ru(Me-amd)2(CO)2, to several layers", "450 to 575 °C": "unlimited growth, off the film's composition, with solid C favoured; the precursor by itself deposits more if its residues can form RuC (which is unstable to its elements at 300 °C, and so stands for an impure film)", "600 to 650 °C": "unlimited growth, off the film's composition, with solid C favoured"}, "°C": [100, 150, 200, 250, 300, 350, 400], "Ru in a cycle": [0, 0, 0, 0.017, 0.054, 0.29, 2.0], "Si in a cycle": [0, 0, 0, 0.026, 0.081, 0.44, 3.0], "Ru from the precursor alone, with no sink for its carbon": [0.02, 0.0058, 0, 0.0084, 0.015, 0.029, 0.21], "Ru from the precursor alone, if its residues can form solids, and its carbon graphite, with no barrier": [0.02, 0.0059, 0.008, 0, 0, 0.012, 0.11], "atoms a nm² in a cycle with longer doses of Ru(Me-amd)2(CO)2": {"350 °C": {"times as long": [1, 10, 100], "Ru": [0.29, 6.3, 120], "Si": [0.44, 9.5, 180]}, "375 °C": {"times as long": [1, 10, 100], "Ru": [0.82, 9.2, 180], "Si": [1.2, 14, 270]}, "400 °C": {"times as long": [1, 10, 100], "Ru": [2.0, 13, 240], "Si": [3.0, 20, 360]}}, "C left in broken ligands by its first dose": [4.6, 7.1, 4.8, 5.2, 5.4, 5.3, 5.1], "at_325_°C_where_the_cycles_give_no_growth": {"left_on_each_nm2": {"Si*": 14, "C2*": 3.3, "CHC*": 0.7}, "most_limiting_step": "C2H2* → C2H2(g), in the dose and purge of Ru(Me-amd)2(CO)2. Its barrier on the bare face is 1.87 eV. Made ten times faster both ways, it raises the growth a few cycles later from 0.11 to 1.1, the most of 39 tried that pile up no residue. Over the last 20 of 200 more cycles the mean growth is 1.1 with that haste, and 0.11 without."}}, "r²SCAN+rVV10": {"outcomes": {"50 °C": "no growth of RuSi, with solid C favoured", "75 to 250 °C": "no growth of RuSi, with solid Si3N4 favoured", "275 to 325 °C": "no growth of RuSi, with solid C favoured", "350 to 475 °C": "growth, off the film's composition, with solid C favoured; the deposit rises steeply with a longer dose of Ru(Me-amd)2(CO)2, to several layers", "500 to 525 °C": "unlimited growth, off the film's composition, with solid C favoured", "550 to 650 °C": "unlimited growth, off the film's composition, with solid C favoured; the precursor by itself deposits more if its residues can form RuC (which is unstable to its elements at 300 °C, and so stands for an impure film)"}, "°C": [100, 150, 200, 250, 300, 350, 400], "Ru in a cycle": [0.0065, 0, 0, 0.011, 0.065, 0.31, 2.0], "Si in a cycle": [0.028, 0, 0.0054, 0.017, 0.098, 0.47, 3.0], "Ru from the precursor alone, with no sink for its carbon": [0, 0, 0, 0.0079, 0.018, 0.013, 0.022], "Ru from the precursor alone, if its residues can form solids, and its carbon graphite, with no barrier": [0, 0, 0, 0.017, 0, 0, 0.011], "atoms a nm² in a cycle with longer doses of Ru(Me-amd)2(CO)2": {"350 °C": {"times as long": [1, 10, 100], "Ru": [0.31, 4.8, 73], "Si": [0.47, 7.2, 110]}, "375 °C": {"times as long": [1, 10, 100], "Ru": [0.88, 11, 200], "Si": [1.3, 16, 300]}, "400 °C": {"times as long": [1, 10, 100], "Ru": [2.0, 26, 360], "Si": [3.0, 39, 540]}}, "C left in broken ligands by its first dose": [4.5, 6.8, 6.5, 4.8, 5.1, 5.0, 4.5], "at_325_°C_where_the_cycles_give_no_growth": {"left_on_each_nm2": {"Si*": 14, "CHC*": 3.1, "C2*": 0.67, "CH2C*": 0.16}, "most_limiting_step": "C2H2* → C2H2(g), in the dose and purge of Ru(Me-amd)2(CO)2. Its barrier on the bare face is 2.08 eV. Made ten times faster both ways, it raises the growth a few cycles later from 0.14 to 0.96, the most of 40 tried that pile up no residue. Over the last 20 of 200 more cycles the mean growth is 0.96 with that haste, and 0.14 without."}}, "optB88-vdW": {"outcomes": {"50 to 250 °C": "no growth of RuSi, with solid Si3N4 favoured", "275 °C": "self-limited growth, off the film's composition, with solid Si3N4 favoured", "300 °C": "self-limited growth, off the film's composition, with solid C favoured", "325 to 350 °C": "growth, off the film's composition, with solid C favoured; the deposit rises steeply with a longer dose of Ru(Me-amd)2(CO)2, to several layers", "375 to 400 °C": "growth, off the film's composition; the deposit rises steeply with a longer dose of Ru(Me-amd)2(CO)2, to several layers", "425 to 450 °C": "growth, off the film's composition; a dose converts or removes nearly all of the main solid within reach, so the amounts may depend on that assumed depth; the deposit rises steeply with a longer dose of Ru(Me-amd)2(CO)2, to several layers", "475 to 500 °C": "unlimited growth, off the film's composition, with solid C favoured; a dose converts or removes nearly all of the main solid within reach, so the amounts may depend on that assumed depth", "525 °C": "growth, off the film's composition, with solid C favoured; a dose converts or removes nearly all of the main solid within reach, so the amounts may depend on that assumed depth; the deposit rises steeply with a longer dose of Ru(Me-amd)2(CO)2, to several layers", "550 to 625 °C": "unlimited growth, off the film's composition, with solid C favoured; a dose converts or removes nearly all of the main solid within reach, so the amounts may depend on that assumed depth", "650 °C": "unlimited growth, off the film's composition, with solid C favoured"}, "°C": [100, 150, 200, 250, 300, 350, 400], "Ru in a cycle": [0, 0, 0.0062, 0.13, 1.4, 6.2, 10], "Si in a cycle": [0, 0, 0.0092, 0.2, 2.1, 9.3, 16], "Ru from the precursor alone, with no sink for its carbon": [0.027, 0.012, 0.013, 0.0098, 0.0059, 0.016, 0.097], "Ru from the precursor alone, if its residues can form solids, and its carbon graphite, with no barrier": [0.028, 0.018, 0.012, 0.011, 0.0064, 0, 0.076], "atoms a nm² in a cycle with longer doses of Ru(Me-amd)2(CO)2": {"300 °C": {"times as long": [1, 10, 100], "Ru": [1.4, 7.1, 14], "Si": [2.1, 11, 21]}, "325 °C": {"times as long": [1, 10, 100], "Ru": [3.0, 15, 57], "Si": [4.5, 23, 85]}, "350 °C": {"times as long": [1, 10, 100], "Ru": [6.2, 29, 200], "Si": [9.3, 44, 300]}, "375 °C": {"times as long": [1, 10, 100], "Ru": [8.4, 70, 670], "Si": [13, 100, 1000]}, "400 °C": {"times as long": [1, 10, 100], "Ru": [10, 170, 1800], "Si": [16, 260, 2800]}}, "still_changing_in_the_last_cycle": "225 °C", "earlier_cycles_that_did_grow_where_the_last_doesn't,_if_ten_or_more": {"250 °C": 52}, "C left in broken ligands by its first dose": [4.6, 8.1, 5.0, 4.3, 4.3, 4.7, 4.8], "at_250_°C_where_the_cycles_give_no_growth": {"left_on_each_nm2": {"Si*": 12, "C2*": 1.7, "CH3NC(CH3)N*": 1.0, "N*": 0.93}, "most_limiting_step": "None was confirmed. Making CH* + N* → HCN* ten times faster both ways raises the growth a few cycles later from 0.13 to 0.37, the most of 36 tried that pile up no residue, but that gain fades. Over the last 20 of 200 more cycles the mean growth is 0.075 with that haste, and 0.13 without. No other step was followed so long."}}, "RPBE": {"outcomes": {"50 °C": "no growth of RuSi", "75 to 200 °C": "no growth of RuSi, with solid C favoured", "225 to 650 °C": "no growth of RuSi"}, "°C": [100, 150, 200, 250, 300, 350, 400], "Ru in a cycle": [0, 0, 0, 0, 0, 0, 0], "Si in a cycle": [0, 0, 0, 0, 0, 0, 0], "Ru from the precursor alone, with no sink for its carbon": [0, 0, 0, 0, 0, 0, 0], "Ru from the precursor alone, if its residues can form solids, and its carbon graphite, with no barrier": [0, 0, 0, 0, 0, 0, 0], "C left in broken ligands by its first dose": [0, 0, 0, 0, 0, 0, 0], "at_400_°C_where_the_cycles_give_no_growth": {"left_on_each_nm2": {"Si*": 12}}}, "rev-vdW-DF2, if every adsorbate crowds every other": {"50 to 350 °C": "no growth of RuSi, with solid Si3N4 favoured", "375 to 450 °C": "no growth of RuSi", "475 to 550 °C": "no growth of RuSi; the precursor by itself deposits more if its residues can form RuC (which is unstable to its elements at 300 °C, and so stands for an impure film)", "575 to 650 °C": "no growth of RuSi"}}, "one_simulated_cycle": {"about": "Cycle 8 of rev-vdW-DF2's simulation at 375 °C, on each nm². Only the largest amounts are given.", "doses": [{"dose": "Ru(Me-amd)2(CO)2", "gases_given_off_less_taken_up": {"H2(g)": 2.5, "HCN(g)": 1.9, "CO(g)": 1.6, "CH3NCCH2(g)": 1.4, "Ru(Me-amd)2(CO)2(g)": -0.82, "C2H2(g)": 0.47}, "left_after_its_purge": {"Si*": 13, "C2*": 3.5, "CHC*": 0.18, "C*": 0.13}, "change_in_solids": {"Ru2Si3(s)": 0.41}}, {"dose": "SiH3N(CH3)2", "gases_given_off_less_taken_up": {"H2(g)": 3.8, "SiH3N(CH3)2(g)": -1.2, "HCN(g)": 0.73, "CH3NCH2(g)": 0.5, "C2H2(g)": 0.18}, "left_after_its_purge": {"Si*": 14, "C2*": 3.8, "CHC*": 0.087, "C*": 0.081}, "change_in_solids": {}}]}, "simulated_window_up_to_400_°C": {"rev-vdW-DF2": "none", "r²SCAN+rVV10": "none", "optB88-vdW": "none", "RPBE": "none", "agreement": "No functional has one.", "rev-vdW-DF2, if every adsorbate crowds every other": "none", "self-limited growth, without the window's other conditions": {"rev-vdW-DF2": "none", "r²SCAN+rVV10": "none", "optB88-vdW": "275 to 300 °C", "RPBE": "none"}}}